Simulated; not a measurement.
{"formula": "Hg2Cd3SeS4", "space_group": "I-4m2", "property": "barrier to an ion's migration", "of": {"ion": "Cd", "charge": 2, "mechanism": "vacancy", "path": "the easiest"}, "method": {"name": "r²SCAN+rVV10 in a supercell, on paths from nudged elastic bands in the learned potential PET-MAD", "program": "The DFT code, with UPET 0.3.1 and ASE 3.30 for the paths", "known_error": "For doubly charged ions in crystals without moments we have compared only four barriers with measurements, which plain r²SCAN missed by 0.1 to 0.3 eV, three of them too low."}, "notes": ["The barrier is the least energy, above the lowest form of one isolated vacancy, at which the hops that were found join into an endless path. The energy to make the vacancy, its binding to other defects, and zero-point motion are left out.", "The supercell has 90 atoms and repeats every 12.6 Å, with the crystal's lattice held. The vacancy is made by removing Cd²⁺, against a uniform background charge, so no polaron goes with it.", "The potential's own figures and the size corrections come from structures that the learned potential PET-MAD relaxed and DFT didn't. The potential was trained on r²SCAN, and has no notion of charge.", "Each energy has its own size correction, for the strain between the defect and its periodic copies, which the potential finds in a cell of 180 atoms. By a sum over point charges, the charge's interaction with its copies makes the barrier too high by about 0.7 eV divided by the static permittivity, which wasn't calculated.", "An element's sites are numbered in the order in which the structure lists them.", "The search follows a limited number of forms and hops, and can miss a lower path.", "Fixed settings of the search for hops, unless a run says otherwise: BFGS relaxes the defect's forms to 0.015 eV/Å or for 150 steps, whichever comes first. Each hop is first relaxed halfway along, in up to 5 of the roomiest ways past the atoms in between. Only hops that may bear on a barrier, and a few more, get a band, by one of those ways. Another way gets one only if its middle lies below that band's top, so a lower way can be missed. A band starts with 5 to 9 images between its ends, and has springs of 1 eV/Å² and the improved tangent. FIRE moves it to 0.3 eV/Å or for 25 steps, and then, with its top image climbing and looser limits for the others, to 0.04 eV/Å or for 80 steps. A band that passes a resting place is split there. A top image that hasn't settled is then moved on its own, by BFGS. A hop is given up if its ends relax to other places, if over 0.12 eV/Å is left on its top image, or if an atom jumps over 2.2 Å between images. In a larger cell BFGS relaxes each form and saddle to 0.01 eV/Å or for 110 steps, with a saddle kept from moving along its unstable mode, or along its band if none is found. It counts as lost there if its fastest atom's distance to one of its 4 nearest neighbours changes by over 0.3 Å. Any band still running 120 minutes into the search is stopped, and so is any relaxation at 180 minutes.", "Fixed settings of the denser bands in PET-MAD: up to 12 hops that still have no saddle, and may decide the easiest path or the barrier that was asked for, get such bands from two starts, and keep the lower. Those have 7 to 35 images between their ends, whatever number the run has set, and springs of 5 eV/Å². FIRE moves them whole for up to 250 steps, and only then do their top images climb, by BFGS. They are given up 220 minutes into the search, and in this potential the search's other two limits on time are 180 minutes longer than usual.", "Fixed settings of DFT's correction of a hop: it takes up to 10 quasi-Newton steps, which start from the potential's force constants and move no atom over 0.2 Å. They end once the next is predicted to change the energy by under 0.02 eV, or 0.06 after the last that is allowed, and that change is added. A saddle whose first forces reach 0.15 eV/Å (rms) is also tested by a step off it, if any step is left.", "The values leave out spin–orbit coupling."], "caution": "The crystal's structure or ground state is in some doubt; see the notes after the results.", "structure": {"cell": {"a": 4.186, "c": 29.56}, "sites": [["Hg", "4e", 0, 0, 0.1953], ["Cd", "2a", 0, 0, 0], ["Cd", "4e", 0, 0, 0.4029], ["Se", "2c", 0, 0.5, 0.25], ["S", "4f", 0, 0.5, 0.0486], ["S", "4f", 0, 0.5, 0.6455]], "relaxed_in": "r²SCAN+rVV10", "starting_structure": "a calculated one, made by putting other elements into a structure from the Materials Project or the Crystallography Open Database and relaxing it with the learned potential PET-OMat"}, "values": {"barrier_eV": 0.76, "path_crosses_the_crystal": "along a, or along a like direction in a separate row", "hops_calculated_in_DFT": [{"between": "Cd2 and Cd2", "length_Å": 4.19, "direction": "along a", "saddle_above_the_lowest_form_eV": 0.76}], "neighbours_of_the_moving_ion": {"at_the_limiting_saddle": "3 S at 2.46 to 2.67 Å, 2 more S at 3.07 Å and 2 Cd at 3.29 Å", "nearest_other_atom_there": "S at 3.63 Å", "nearest_S_there_had_they_not_moved": "2.14 to 2.80 Å", "nearest_S_when_it_is_on_its_lattice_site": "4 at 2.54 Å"}, "size_correction_in_the_barrier_eV": -0.04, "by_the_learned_potential_alone": {"barrier_eV": 0.72, "energies_along_the_limiting_hop_without_size_correction_eV": [0.01, 0.07, 0.18, 0.55, 0.76, 0.62, 0.23, 0.09, 0.01], "limiting_hop_bows_by_Å": 0.7}}, "ground_state": {"method": "r²SCAN+rVV10", "program": "dft", "energy_above_hull_meV_per_atom": 20, "magnetic_order": "none"}, "notes_on_the_results": {"notes": ["As the potential relaxes it, without DFT, the vacancy is lowest at Cd2. It is 0.24 eV higher at Cd1.", "On the potential's vacancy and saddle, r²SCAN+rVV10 found forces of 0.07 eV/Å (rms). Relaxing them in r²SCAN+rVV10 moved atoms by up to 0.07 Å. That took 1 step for the vacancy and 1 step for the saddle.", "Of 7 candidate hops, the potential has a finished band for 4. With no correction for the cell's size, it has the limiting hop's top at 0.76 eV. The lowest hops that this calculation left to the potential are one from Cd2 to Cd1, of 4.12 Å, with its top at 0.84 eV; one from Cd2 to Cd2, of 4.19 Å along a, at 1.04 eV; one from Cd1 to Cd1, of 4.19 Å along a, at 1.26 eV. Those with no finished band include one from Cd2 to Cd2, of 5.74 Å along c, whose roughly relaxed middle lies at 1.47 eV.", "By the potential alone, on structures that it relaxed and with its size corrections, joining hops into one network in the ab plane takes 0.14 eV more than its own easiest path.", "No barrier is given for all three directions, since Cd's sites don't join up in all three directions by hops of up to 6.3 Å, the longest that the search follows.", "In the supercell the potential has 0.76 eV for the saddle that limits its own easiest path, and on the same structures, with no atom moved, a second potential, PET-OMat, has 0.86 eV.", "The remaining notes are on the crystal's structure and ground state.", "In r²SCAN+rVV10, a gap as narrow as this crystal's is often half the real one, or less."]}, "run_times": {"this_property": ["The learned potential PET-MAD, relaxations and nudged elastic bands for a vacancy's hops, then single points of the smaller cell in PET-OMat (89 atoms, at least 4 paths, minima and saddles relaxed again with 179 atoms): 6.8 min on 16 vCPUs (AMD EPYC).", "The learned potential PET-MAD, finite-difference Hessian to precondition DFT's steps, 2 runs (89 atoms): 94 to 96 s each on 4 vCPUs (AMD EPYC).", "r²SCAN+rVV10 single point, 4 runs (89 atoms, 4 k-points, charged cell): 30 to 38 s each on 16 vCPUs (AMD EPYC), summing to 2.4 min.", "Together these used 2.7 vCPU-hours."]}}